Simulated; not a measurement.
{"formula": "LiCuNiF6", "space_group": "P4_2nm", "property": "orbital make-up of the electronic states", "method": {"name": "r²SCAN+U (U = 3 eV on Cu and 2.4 eV on Ni), with Löwdin's projections of the states", "program": "our DFT code", "known_error": "In our tests on eleven compounds of Cr to Ni, VASP's U, which acts on other orbitals than our DFT code's, gave the d states 1 to 9 points more of the valence edge, in one made the lowest empty state another band's, and moved the d states' centre up by up to 0.4 eV and the anion's p down by up to 0.6 in the five where those were compared, while another choice of orbitals often changes a share by 10 to 60% of itself."}, "notes": ["Our DFT code projects the states on free atoms' orbitals, made orthogonal by Löwdin's method, and our own script averages over energy, so counts and shares are approximate.", "A shell's centre is the mean energy of the middle 80% of its filled states, over all its element's atoms, and its marks are the means around their 10% and 90% points. Its count includes its share of the bonds, so a formally empty shell has one too.", "What a shell has below the lowest energy that is counted, as in the 2s bands of N, O and F, is left out, so its count can be short.", "Energies are from the valence-band top, and states are counted down to −12 eV. A shell may have gaps between its marks, so its centre is a mean and needn't be a level. Weight in a distant band can pull a mark far out, and the centre too.", "The U lowers the filled states of the shell that it acts on and raises the empty ones, so these figures depend on its size.", "The shares of the highest filled and the lowest empty state are means over any states that are degenerate with them. Those within 0.3 eV can differ, since a flatter band nearby can outweigh that state.", "The rest of the states lies in shells that aren't named, such as most elements' outer s, or in no orbital, as between the atoms. Most metals' empty p shells aren't projected on, so their neighbours' counts and shares take in part of that weight.", "The remaining notes are on the crystal's structure and ground state.", "In our tests on five chlorides and bromides, the gap in r²SCAN with a U was up to 1.5 eV too narrow. We have tested no fluoride, whose gap may be several eV too narrow.", "r²SCAN+U can choose the wrong magnetic order, or give one to a crystal that really has none.", "Where Cu is beyond divalent, the gap and the moments can be false: r²SCAN with a U gave both to LaCuO₃, whose films are paramagnetic metals (Wang et al., arXiv:2504.07369, 2025)."], "structure": {"cell": {"a": 4.58, "c": 8.936}, "sites": [["Li", "2a", 0, 0, 0], ["Cu", "2a", 0, 0, 0.3329], ["Ni", "2a", 0, 0, 0.6693], ["F", "4c", 0.1922, 0.1922, 0.4942], ["F", "4c", 0.195, 0.195, 0.1748], ["F", "4c", 0.2069, 0.2069, 0.8318]], "relaxed_in": "r²SCAN+U (U = 3 eV on Cu and 2.4 eV on Ni)", "starting_structure": "a calculated one from the Alexandria database"}, "values": {"filled_shells": {"Cu 3d": {"electrons_per_atom": 8.7, "centre_eV": -5.12, "lower_mark_eV": -7.0, "upper_mark_eV": -2.2}, "Ni 3d": {"electrons_per_atom": 8.1, "centre_eV": -1.42, "lower_mark_eV": -4.4, "upper_mark_eV": -0.1}, "F 2p": {"electrons_per_atom": 5.7, "centre_eV": -2.69, "lower_mark_eV": -5.0, "upper_mark_eV": -1.0}}, "shares_within_0.3_eV_of_the_valence_band_top_percent": {"Ni 3d": 64, "F 2p": 33, "Cu 3d": 1, "the rest": 1}, "shares_within_0.3_eV_of_the_conduction_band_bottom_percent": {"Cu 3d": 59, "F 2p": 36, "Ni 3d": 2, "the rest": 3}, "shares_of_the_highest_filled_state_percent": {"Ni 3d": 69, "F 2p": 31}, "shares_of_the_lowest_empty_state_percent": {"Cu 3d": 64, "F 2p": 31, "Ni 3d": 1, "the rest": 5}}, "ground_state": {"method": "r²SCAN+U", "program": "our DFT code", "energy_above_hull_meV_per_atom": 0, "magnetic_order": "ferrimagnetic"}, "run_times": {"this_property": ["Our DFT code, r²SCAN+U single point with density of states (18 atoms, 108 k-points, 1,008-point k-mesh for the density of states, spin-polarised): 94 s on 16 vCPUs (Intel Xeon)."]}}